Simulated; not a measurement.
{"formula": "V4Cr2Mn3", "space_group": "P-3m1", "property": "magnetic ground state among collinear orders", "method": {"name": "r²SCAN", "program": "dft", "known_error": "On metals of V to Ni other than oxides and halides in our tests, it told rightly whether a magnet has a net moment or is an antiferromagnet in 82 of 96, made strong magnets' net moments 14% too large on average, and gave moments to 13 of 22 that have no magnetic order. Its competing phases and elements may have used any of our builds. Put on one zero, their energies agreed within 0.13 meV per atom in nine of ten, but about one magnetic run in fifty ended in another state."}, "notes": ["The moments are spins alone, and a site's is that within a sphere whose radius is about 0.4 of its atom's shortest bond.", "A label such as V1 counts that element's sites, in the structure's order.", "r²SCAN puts the magnetic metals Cr, Fe and Co too low in energy beside many of their compounds, so one that has been made can seem unstable, most of all where that element is among its competing phases.", "Plain r²SCAN's moments in the antiferromagnetic metals that we tested were about right where the measured ones are large, but 1 to 2 μB too high where those are about 2 μB or less. Plain r²SCAN also gives moments, small or large, to many metals that have no magnetic order.", "r²SCAN's large moments on V made several metals' volumes over 5% too large in our tests."], "caution": "Some of these results are doubtful; see the notes after them.", "structure": {"cell": {"a": 4.193, "c": 7.646}, "sites": [["V", "2c", 0, 0, 0.3343], ["V", "2d", "1/3", "2/3", 0.1104], ["Cr", "2d", "1/3", "2/3", 0.7771], ["Mn", "1a", 0, 0, 0], ["Mn", "2d", "1/3", "2/3", 0.4398]], "relaxed_in": "r²SCAN", "starting_structure": "a calculated one from the Alexandria database"}, "values": {"magnetic_order": "antiferromagnetic", "kind_of_order_is_decided_in_this_method": true, "net_moment_μB_per_formula_unit": 0.0, "site_moments_μB": {"V1": [1.61, -1.61], "V2": [1.6, -1.6], "Cr": [2.05, -2.05], "Mn1": [2.33, -2.33], "Mn2": [2.75, -2.75]}, "list_of_orders": [{"order": "the ground state's order (spins opposed in all of the Mn2–V2 pairs at 2.48 Å, all of the Mn2–V1 pairs at 2.53 Å, all of the Cr–V2 pairs at 2.53 Å, all of the Mn1–V2 pairs at 2.56 Å and all of the V1–V1 pairs at 2.57 Å)", "energy_meV_per_magnetic_atom": -66}, {"order": "Cr and Mn opposed to V (spins opposed in all of the Mn2–V2 pairs at 2.48 Å, all of the Mn2–V1 pairs at 2.53 Å, all of the Cr–V2 pairs at 2.53 Å, all of the Mn1–V2 pairs at 2.56 Å and none of the V1–V1 pairs at 2.57 Å)", "energy_meV_per_magnetic_atom": 0}, {"order": "spins opposed in all of the Mn2–V2 pairs at 2.48 Å, all of the Mn2–V1 pairs at 2.53 Å, none of the Cr–V2 pairs at 2.53 Å, half of the Mn1–V2 pairs at 2.56 Å and all of the V1–V1 pairs at 2.57 Å (0.2 to 1.6 μB on V)", "energy_meV_per_magnetic_atom": 27}]}, "ground_state": {"method": "r²SCAN", "program": "dft", "energy_above_hull_meV_per_atom": 42}, "notes_on_the_results": {"notes": ["By their coarse meshes of k-points, the list's energies can be several meV off.", "Spins are opposed in all of the Mn2–V2 pairs at 2.52 Å and in all of the V1–V1 pairs at 2.53 Å.", "This is the lowest state found from 69 collinear starts. The list's distances and energies, per V or Cr or Mn atom, are from rougher runs with fewer k-points, on the structure relaxed from parallel spins. With the two compared states relaxed and with the full k-points, this state lies 78 meV per V or Cr or Mn atom below the state that parallel spins led to. Some spins of a parallel start turned over by themselves, so there is no relaxed parallel state to compare with. The list leaves out further states, from +27 up."]}}